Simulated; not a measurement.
{"formula": "Ni2MnGa", "space_group": "Fm-3m", "property": "the elastic constants, and the bulk, shear and Young's moduli", "method": {"name": "small strains, starting from the crystal as relaxed in revPBE", "program": "our DFT code", "run_in": "revPBE", "as_run": ["Our DFT code strained the relaxed crystal, in revPBE."], "in_general": "The cell is strained slightly along each independent direction, its atoms are relaxed, and the elastic constants are read from the stresses, in the ground state's own method and magnetic order. The moduli are Hill's means for a dense polycrystal at 0 K. They say how a perfect crystal gives at first, and nothing of when it yields or breaks. Our DFT code, VASP or ABINIT gives the forces and stresses, and our own scripts fit the constants to them. Outside our DFT code they also relax the atoms, and they correct VASP's stress for its cutoff."}, "notes": ["Our DFT code strained the relaxed crystal, in revPBE."], "caution": "Some of these results are doubtful; see the notes after them.", "structure": {"cell": {"a": 5.849}, "sites": [["Ni", "8c", 0.25, 0.25, 0.25], ["Mn", "4a", 0, 0, 0], ["Ga", "4b", 0.5, 0.5, 0.5]], "relaxed_in": "revPBE", "starting_structure": "a calculated one from the Materials Project"}, "values": {"bulk_modulus_in_GPa": 146, "shear_modulus_in_GPa": 35, "Young's_modulus_in_GPa": 97}, "notes_on_the_results": {"notes": ["Elastic constants in GPa (atoms relaxed under strains of about 2%): C₁₁ = 150, C₁₂ = 144, C₄₄ = 104.", "A polycrystal, by Hill's mean: bulk modulus 146 GPa, shear modulus 34.8 GPa, Young's modulus 96.9 GPa, Poisson's ratio 0.39. The crystal is so anisotropic that the mean is only a rough guide, since Reuss's and Voigt's bounds put the shear modulus between 6.5 and 63.2 GPa."]}, "run_times": {"this_calculation": ["Our DFT code, revPBE relaxation in a fixed cell for the elastic constants, 3 runs (4 atoms, 18×18×18 k-mesh, spin-polarised): from 21 s (1 step) to 67 s (3 steps) on 16 vCPUs, summing to 2.5 min."]}}